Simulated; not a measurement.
{"formula": "Ta2V11", "space_group": "R-3m", "property": "magnetic ground state among collinear orders", "method": {"name": "r²SCAN", "program": "dft", "known_error": "On metals of V to Ni other than oxides and halides in our tests, it told rightly whether a magnet has a net moment or is an antiferromagnet in 82 of 96, made strong magnets' net moments 14% too large on average, and gave moments to 13 of 22 that have no magnetic order. Its competing phases and elements may have used any of our builds. Put on one zero, their energies agreed within 0.13 meV per atom in nine of ten, but about one magnetic run in fifty ended in another state."}, "notes": ["The moments are spins alone, and a site's is that within a sphere whose radius is about 0.4 of its atom's shortest bond.", "A label such as V1 counts that element's sites, in the structure's order.", "The values with spin–orbit coupling rest on a further run, with no atom moved and the spins started along c. All the others leave it out.", "The polarisation is averaged over about 0.1 eV.", "Moments that are too large can reverse the polarisation's sign, as they do in iron.", "In our tests r²SCAN made most magnetic metals' net moments too large, a few by over half. A weak moment can be several times too large, and even a large one may not be real."], "caution": "Some of these results are doubtful; see the notes after them.", "structure": {"cell": {"a": 4.932, "c": 26.867}, "sites": [["Ta", "6c", 0, 0, 0.352], ["V", "3a", 0, 0, 0], ["V", "6c", 0, 0, 0.1674], ["V", "6c", 0, 0, 0.457], ["V", "18h", 0.1655, 0.8345, 0.7446]], "relaxed_in": "r²SCAN", "starting_structure": "a calculated one from the Open Quantum Materials Database"}, "values": {"magnetic_order": "ferrimagnetic", "kind_of_order_is_decided_in_this_method": true, "net_moment_μB_per_formula_unit": 0.25, "magnetisation_T": 0.016, "site_moments_μB": {"Ta": -0.05, "V1": -0.16, "V2": -1.45, "V3": 1.22, "V4": 0.1}, "spin_polarisation_at_fermi_level_percent": 7, "with_spin_orbit": {"sizes_of_spin_moments_μB": {"V": {"from": 0.1, "to": 1.45}}, "net_spin_moment_μB_per_formula_unit": 0.27}, "without_it_on_the_same_k_points": {"sizes_of_spin_moments_μB": {"V": {"from": 0.09, "to": 1.45}}, "net_spin_moment_μB_per_formula_unit": 0.24}, "list_of_orders": [{"order": "the ground state's order (spins opposed in all of the V2–V3 pairs at 3.07 Å)", "energy_meV_per_magnetic_atom": 0}, {"order": "no moments", "energy_meV_per_magnetic_atom": 76}]}, "ground_state": {"method": "r²SCAN", "program": "dft", "energy_above_hull_meV_per_atom": 63}, "notes_on_the_results": {"notes": ["By their coarse meshes of k-points, the list's energies can be several meV off.", "Spins are parallel out to 2.85 Å, and opposed in all of the V2–V3 pairs at 3.07 Å. That leaves out the V atoms with smaller moments.", "This is the lowest state found from 12 collinear starts. The list's distances and energies, per magnetic atom, are from rougher runs with fewer k-points, on the structure relaxed from parallel spins. Some spins of a parallel start turned over by themselves, so there is no relaxed parallel state to compare with. The atoms that count as magnetic here are 4/11 of the V."]}}